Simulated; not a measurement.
{"series": "A metal's adatom takes a ligand from the terrace and desorbs (the metal and its face: W on W(110); the atoms of that element that it already has: 3; its other ligands, which are O atoms: 1; the atoms of that element on the cell's terrace: 4)", "what_changes": "the element that it takes", "about": "These values are gathered from the members' own records, and the series may have further members that aren't given here. A pair of members is compared in the methods that have both. The methods disagree on it if two put it in opposite orders, each by more than any stated margin, and it's otherwise too close to tell if one is within that margin. Signs are counted likewise. A percentage is null where the mean size is within the margin. Agreement between methods doesn't show that they're right.", "quantities": [{"quantity": "the reaction energy of the ligand's uptake, to the lowest adsorbed product found, in eV", "methods_and_checks": ["Plane-wave PAW DFT on slabs in the DFT code, with no zero-point terms. A learned potential proposed the structures, r²SCAN+rVV10 converged them, and any other method is a single point on those. This sort of step hasn't been checked against measurements. In a related check of 14 measured bonds of H, O, Cl and I atoms to metals, r²SCAN+rVV10 overbound by a mean 12% (28% in the four with a halogen), where RPBE erred by 5%. RPBE has no dispersion term, so can put a state that dispersion binds, as it does a large adsorbed molecule, far too high. The methods' agreement is therefore also counted without it."], "members": [{"member": "F", "note": "Its own record lists a doubt. It counts from a form of the surface 0.14 eV below the prepared one.", "r²SCAN+rVV10": 0.87, "rev-vdW-DF2": 0.79, "RPBE": 0.79}, {"member": "Cl", "note": "Its own record lists a doubt. It counts from a form of the surface 0.59 eV below the prepared one.", "r²SCAN+rVV10": 1.41, "rev-vdW-DF2": 1.3, "RPBE": 1.2}], "agreement": {"margin": 0.03, "all methods but RPBE": {"on_each_member's_sign": {"agree": 2, "disagree": 0}, "on_each_pair's_order": {"agree": 1, "disagree": 0}}, "all methods": {"on_each_member's_sign": {"agree": 2, "disagree": 0}, "on_each_pair's_order": {"agree": 1, "disagree": 0}}, "rev-vdW-DF2 against r²SCAN+rVV10": {"on_each_member's_sign": {"agree": 2, "disagree": 0}, "on_each_pair's_order": {"agree": 1, "disagree": 0}, "mean_difference": -0.095, "mean_absolute_difference_as_percent_of_the_mean_size": 8.3, "mean_absolute_difference_in_changes_between_members_as_percent_of_their_mean_size": 5.6}, "RPBE against r²SCAN+rVV10": {"on_each_member's_sign": {"agree": 2, "disagree": 0}, "on_each_pair's_order": {"agree": 1, "disagree": 0}, "mean_difference": -0.145, "mean_absolute_difference_as_percent_of_the_mean_size": 12.7, "mean_absolute_difference_in_changes_between_members_as_percent_of_their_mean_size": 24.1}}}, {"quantity": "the desorption energy of the lowest adsorbed product found, in eV", "methods_and_checks": ["Plane-wave PAW DFT on slabs in the DFT code, with no zero-point terms. A learned potential proposed the structures, r²SCAN+rVV10 converged them, and any other method is a single point on those. This sort of step hasn't been checked against measurements. In a related check of 14 measured bonds of H, O, Cl and I atoms to metals, r²SCAN+rVV10 overbound by a mean 12% (28% in the four with a halogen), where RPBE erred by 5%. RPBE has no dispersion term, so can put a state that dispersion binds, as it does a large adsorbed molecule, far too high. The methods' agreement is therefore also counted without it."], "members": [{"member": "F", "note": "Its own record lists a doubt.", "r²SCAN+rVV10": 3.54, "rev-vdW-DF2": 2.99, "RPBE": 1.51}, {"member": "Cl", "note": "Its own record lists a doubt.", "r²SCAN+rVV10": 5.13, "rev-vdW-DF2": 4.6, "RPBE": 2.51}], "agreement": {"margin": 0.03, "all methods but RPBE": {"on_each_member's_sign": {"agree": 2, "disagree": 0}, "on_each_pair's_order": {"agree": 1, "disagree": 0}}, "all methods": {"on_each_member's_sign": {"agree": 2, "disagree": 0}, "on_each_pair's_order": {"agree": 1, "disagree": 0}}, "rev-vdW-DF2 against r²SCAN+rVV10": {"on_each_member's_sign": {"agree": 2, "disagree": 0}, "on_each_pair's_order": {"agree": 1, "disagree": 0}, "mean_difference": -0.54, "mean_absolute_difference_as_percent_of_the_mean_size": 12.5, "mean_absolute_difference_in_changes_between_members_as_percent_of_their_mean_size": 1.3}, "RPBE against r²SCAN+rVV10": {"on_each_member's_sign": {"agree": 2, "disagree": 0}, "on_each_pair's_order": {"agree": 1, "disagree": 0}, "mean_difference": -2.33, "mean_absolute_difference_as_percent_of_the_mean_size": 53.6, "mean_absolute_difference_in_changes_between_members_as_percent_of_their_mean_size": 37.1}}}, {"quantity": "the reaction energy, to the product in the gas, in eV", "methods_and_checks": ["Plane-wave PAW DFT on slabs in the DFT code, with no zero-point terms. A learned potential proposed the structures, r²SCAN+rVV10 converged them, and any other method is a single point on those. This sort of step hasn't been checked against measurements. In a related check of 14 measured bonds of H, O, Cl and I atoms to metals, r²SCAN+rVV10 overbound by a mean 12% (28% in the four with a halogen), where RPBE erred by 5%. RPBE has no dispersion term, so can put a state that dispersion binds, as it does a large adsorbed molecule, far too high. The methods' agreement is therefore also counted without it."], "members": [{"member": "F", "note": "Its own record lists a doubt. It counts from a form of the surface 0.14 eV below the prepared one.", "r²SCAN+rVV10": 4.41, "rev-vdW-DF2": 3.78, "RPBE": 2.3}, {"member": "Cl", "note": "Its own record lists a doubt. It counts from a form of the surface 0.59 eV below the prepared one.", "r²SCAN+rVV10": 6.54, "rev-vdW-DF2": 5.9, "RPBE": 3.71}], "agreement": {"margin": 0.03, "all methods but RPBE": {"on_each_member's_sign": {"agree": 2, "disagree": 0}, "on_each_pair's_order": {"agree": 1, "disagree": 0}}, "all methods": {"on_each_member's_sign": {"agree": 2, "disagree": 0}, "on_each_pair's_order": {"agree": 1, "disagree": 0}}, "rev-vdW-DF2 against r²SCAN+rVV10": {"on_each_member's_sign": {"agree": 2, "disagree": 0}, "on_each_pair's_order": {"agree": 1, "disagree": 0}, "mean_difference": -0.635, "mean_absolute_difference_as_percent_of_the_mean_size": 11.6, "mean_absolute_difference_in_changes_between_members_as_percent_of_their_mean_size": 0.5}, "RPBE against r²SCAN+rVV10": {"on_each_member's_sign": {"agree": 2, "disagree": 0}, "on_each_pair's_order": {"agree": 1, "disagree": 0}, "mean_difference": -2.47, "mean_absolute_difference_as_percent_of_the_mean_size": 45.1, "mean_absolute_difference_in_changes_between_members_as_percent_of_their_mean_size": 33.8}}}]}